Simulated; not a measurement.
{"formula": "GaTeCl", "space_group": "Pnnm", "property": "point defect", "of": {"defect": "N on Te's site"}, "method": {"name": "DD-RSH-CAM supercell at one k-point, with the atoms held where r²SCAN+rVV10 left them after a search in PBEsol, and corrected for its size", "program": "VASP 6.6.1, with our DFT code for the band gap and the permittivities, and pydefect 0.10.1 for the correction", "known_error": "Four deep acceptors' levels were 0.4 to 1.2 eV deeper than measured."}, "notes": ["Charges from +1 to −1 were calculated, in a supercell of 48 atoms whose images lie 10.0 Å apart. There, at one mean-value k-point, away from Γ, VASP relaxed nine defect structures with PBEsol, and then, with r²SCAN+rVV10, the best at each charge that the defect held. A relaxation stops, often at its first step in the second functional, once it is predicted to gain under 4 meV more in the first or 8 meV in the second, and that gain is counted. One that runs out of steps may have up to 50 meV left. The size correction (after Kumagai and Oba) uses a static permittivity of 5.5 to 11.6 by axis.", "Only the nearest neighbours are listed, so longer bonds may be left out.", "The remaining notes are on the crystal's structure and ground state.", "The gap in r²SCAN+rVV10 is typically 20 to 30% too narrow, by our tests.", "With spin–orbit coupling a gap in r²SCAN+rVV10 is usually too narrow, so it needn't be nearer the real one than the gap without."], "caution": "The crystal's structure or ground state is in some doubt; see the notes after the results.", "values": {"host_band_gap_eV": 3.6, "stable_charges": [0, -1], "further_charges_may_be_stable": true, "transition_levels": [{"charges": "0/-1", "above_valence_band_eV": 1.06, "below_conduction_band_eV": 2.54}]}, "structure": {"cell": {"a": 5.847, "b": 14.401, "c": 4.086}, "sites": [["Ga", "4g", 0.0168, 0.1875, 0], ["Te", "4g", 0.2417, 0.3455, 0], ["Cl", "4g", 0.2622, 0.0727, 0]], "relaxed_in": "r²SCAN+rVV10", "starting_structure": "a measured one from the Crystallography Open Database"}, "ground_state": {"method": "r²SCAN+rVV10", "program": "our DFT code", "energy_above_hull_meV_per_atom": 0, "magnetic_order": "none"}, "notes_on_the_results": {"notes": ["VASP then ran DD-RSH-CAM on three of the defect's structures and on the perfect cell, with the atoms held. Those are the states that were stable in r²SCAN or might become so, and the hybrid hasn't tested any other charge. The valence-band top is the perfect cell's highest level, moved by r²SCAN's step from its k-point to the true top, and the gap of 3.6 eV is DD-RSH-CAM's by our DFT code. These values leave out spin–orbit coupling, which narrows the ground state's gap by 0.16 eV. DD-RSH-CAM's share of exact exchange falls from 100% at short range to 18% at long range, which is the inverse of the crystal's electronic permittivity, and is half way between at 0.4 Å.", "As the Fermi level rises through the gap, the defect's charge goes from 0 to −1. (0/−1) lies 1.06 eV above the valence-band top and 2.54 eV below the conduction-band bottom. No positive state was found to be stable in the gap (but no starting structure put a second hole into the first one's distortion).", "Counting from the valence-band top, the study from r²SCAN+rVV10's energies, in HSE06's gap of 3.0 eV, has (0/−1) at 0.83 eV. That puts (0/−1) 2.20 eV below HSE06's conduction-band bottom. That study's energy at a charge of 0 isn't plain r²SCAN's, whose self-interaction tends to spread a carrier. The trapped hole's energy is taken from its orbital, as calculated in the same structure without that carrier.", "At a charge of −1, it has 3 Ga at 1.89 to 1.92 Å, where Te had 3 Ga at 2.64 Å, and lies 0.8 Å off the site. At a charge of 0, with one unpaired electron and 77% of the atoms' spin on one N, it has 3 Ga at 1.96 to 1.99 Å, where Te had 3 Ga at 2.64 Å, and lies 1.0 Å off the site.", "With self-interaction taken out, the study in r²SCAN traps a hole 0.83 eV from the valence-band top, at a charge of 0. Methods can differ by half an eV or more on such a carrier, even on one structure.", "The remaining notes are on the crystal's structure and ground state.", "Learned potentials relaxed some other structures of this formula and put them higher, and DFT didn't calculate them, so one may still be lower."]}, "run_times": {"this_property": ["Our DFT code, r²SCAN DFPT permittivity and Born charges with their ground state (12 atoms, 48 k-points, 210-point k-mesh for the density and further k-points of its own for the field's response): 1.7 min on 16 vCPUs (AMD EPYC).", "Our DFT code, RPA@r²SCAN dielectric matrix at one q-point with its ground state (12 atoms, 4 k-points, 1,435 empty bands, 150 eV screening cutoff): 42 s on 16 vCPUs (AMD EPYC).", "Our DFT code, DD-RSH-CAM single point (12 atoms, 24 k-points): 57 s on 16 vCPUs (AMD EPYC).", "Our DFT code, DD-RSH-CAM's screened stand-in single point with band energies (12 atoms, 24 k-points, bands at 2 k-points): 95 s on 16 vCPUs (AMD EPYC).", "Our DFT code, r²SCAN single point, 2 runs (12 atoms): 10 s (24 k-points) and 18 s (112 k-points) on 4 vCPUs (AMD EPYC).", "Our DFT code, r²SCAN single point with band energies (12 atoms, 24 k-points, bands at 58 k-points): 9 s on 16 vCPUs (AMD EPYC).", "Our DFT code, r²SCAN single point with band energies, 2 runs (12 atoms, 24 k-points): 8 s (bands at 7 k-points) and 17 s (bands at 27 k-points) on 4 vCPUs (AMD EPYC).", "Our DFT code, HSE06 single point with band energies (12 atoms, 24 k-points, bands at 2 k-points): 72 s on 16 vCPUs (AMD EPYC).", "Our DFT code, r²SCAN single point with band energies (12 atoms, 64 k-points, bands at 4 k-points): 17 s on 4 vCPUs (Intel Xeon).", "Our DFT code, r²SCAN DFPT Γ-point phonons, permittivity and Born charges with their ground state (12 atoms, 48 k-points, 210-point k-mesh for the density and further k-points of its own for the field's response): 1.7 min on 16 vCPUs (AMD EPYC).", "pydefect, finite-size charge corrections, 17 runs: 2 to 4 s each on 4 vCPUs (AMD EPYC), summing to 43 s.", "Its runs, timed or not, include those on the perfect crystal, and the semilocal search for the defect's structures."]}}